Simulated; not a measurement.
{"formula": "CaYIr2Ge4", "space_group": "Immm", "property": "electric field gradients and quadrupole couplings", "method": {"name": "r²SCAN", "program": "dft", "known_error": "These runs use's own PAW data, which differ from the ground state's."}, "notes": ["The gradients are for atoms at rest. Vzz is the tensor's principal value of largest size. A coupling is the size of eQVzz/h, for the isotope's tabulated quadrupole moment Q (Stone, IAEA, INDC(NDS)-0833, 2021). A site's number counts its element's sites in the structure's order.", "Spin–orbit coupling is left out, which can move the gradients at and beside Ir. In our tests it moved some heavy elements' by next to nothing, and Bi's in Bi₂Se₃ by over half."], "caution": "Some of these results are doubtful; see the notes after them.", "structure": {"cell": {"a": 4.278, "b": 8.913, "c": 15.903}, "sites": [["Ca", "4i", 0, 0, 0.2059], ["Y", "4g", 0, 0.2452, 0], ["Ir", "8l", 0, 0.2496, 0.3565], ["Ge", "4i", 0, 0, 0.4216], ["Ge", "4j", 0.5, 0, 0.0775], ["Ge", "8l", 0, 0.3482, 0.2009]], "relaxed_in": "r²SCAN", "starting_structure": "a calculated one from the Open Quantum Materials Database"}, "values": {"sites": {"Ca": {"Vzz_1e21_V_per_m2": 1.08, "asymmetry": 0.78, "isotope": "43Ca", "quadrupole_coupling_size_MHz": 1.06, "highest_NQR_line_MHz": 0.213}, "Y": {"Vzz_1e21_V_per_m2": 7.69, "asymmetry": 0.6}, "Ir": {"Vzz_1e21_V_per_m2": -20.5, "asymmetry": 0.31, "Vzz_axis": "at 37° to its shortest bond (to Ge)", "isotope": "191Ir", "quadrupole_coupling_size_MHz": 404, "highest_NQR_line_MHz": 205}, "Ge1": {"Vzz_1e21_V_per_m2": -14.8, "asymmetry": 0.5, "isotope": "73Ge", "quadrupole_coupling_size_MHz": 70.0, "highest_NQR_line_MHz": 11.4}, "Ge2": {"Vzz_1e21_V_per_m2": -9.61, "asymmetry": 0.35, "isotope": "73Ge", "quadrupole_coupling_size_MHz": 45.5, "highest_NQR_line_MHz": 7.51}, "Ge3": {"Vzz_1e21_V_per_m2": 9.92, "asymmetry": 0.24, "isotope": "73Ge", "quadrupole_coupling_size_MHz": 47.0, "highest_NQR_line_MHz": 7.8}}}, "ground_state": {"method": "r²SCAN", "program": "dft", "energy_above_hull_meV_per_atom": 28, "magnetic_order": "none"}, "notes_on_the_results": {"notes": ["By Löwdin's projections in the DFT code, Ir's d orbitals hold 8.11 electrons, and dxy + dx²−y² − (dxz + dyz)/2 − dz² is 0.00, with z along the axis of Vzz. These counts move charge from anions to cations, so they compare only between sites with like neighbours, and to about 0.03 electron. A positive imbalance makes Vzz more positive, but uneven p orbitals, which aren't counted, often outweigh it.", "The gradient at Ir is less sure than the known error says.", "At Ca, Y, Ge1, Ge2 and Ge3, a coarser mesh of k-points may change the gradient by up to a quarter, or by 0.04 × 10²¹ V/m² where it is small."]}, "run_times": {"this_property": ["r²SCAN single point with electric field gradients (16 atoms, 640 k-points): 2.5 min on 4 vCPUs (Intel Xeon).", "r²SCAN single point with electric field gradients on a coarser k-mesh as a check (16 atoms, 288 k-points): 69 s on 4 vCPUs (Intel Xeon).", "r²SCAN single point (16 atoms, 288 k-points): 20 s on 16 vCPUs (AMD EPYC).", "Together these used 20 vCPU-minutes."]}}